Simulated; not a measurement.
{"formula": "Ba3Ho2P4S16", "space_group": "Pbcn", "property": "relaxed structure and ground state", "method": {"name": "r²SCAN", "program": "VASP 6.6.1", "in_general": "The crystal is relaxed with density functional theory in VASP, a plane-wave PAW code, using r²SCAN, a meta-GGA functional, with spin. DFT starts from a learned potential's guess (PET-MAD or PET-OMat) where that lies near the starting structure, and from the starting structure too where the guess goes far. A few collinear magnetic orders are tried wherever a moment survives, and the relaxation keeps the starting symmetry unless such an order lowers it. All this is at 0 K, for perfectly ordered crystals, without zero-point energy, spin–orbit coupling, a Hubbard U or long-range dispersion forces. VASP gives the energies, forces and stresses, and our own optimiser moves the atoms and the cell, with the stress corrected for the finite cutoff.", "caveats": ["Holding 4f in the core leaves false steps in formation energy. Beyond La's own error against measurement, our sesquioxides in plain r²SCAN are bound too weakly by 0.4 eV for each Pr, 0.2 for Nd and 0.1 for Sm, Gd or Lu, and too strongly by 0.1 for Tb to Er and 0.25 for Tm.", "The steps are smaller in halides and alloys. The energy above competing phases mostly cancels these steps. A frozen 4f shell overstates the lanthanides' contraction. In our r²SCAN tests against measured cells, insulators' volumes were typically 2% too large with Pr or Nd and 1 to 2% too small with Dy to Tm, against 0.5% too large with Y, La or Lu.", "Our PAW files hold the 4f electrons of Ho in the core, as those of a trivalent ion, so its 4f moments and levels are left out unless a method treats that shell by name."]}, "notes": ["Ho is calculated as trivalent, with its 4f electrons held in the core, so their moment and levels are left out.", "Holding 4f in the core leaves false steps in formation energy. Beyond La's own error against measurement, our sesquioxides in plain r²SCAN are bound too weakly by 0.4 eV for each Pr, 0.2 for Nd and 0.1 for Sm, Gd or Lu, and too strongly by 0.1 for Tb to Er and 0.25 for Tm. The steps are smaller in halides and alloys. The energy above competing phases mostly cancels these steps. A frozen 4f shell overstates the lanthanides' contraction. In our r²SCAN tests against measured cells, insulators' volumes were typically 2% too large with Pr or Nd and 1 to 2% too small with Dy to Tm, against 0.5% too large with Y, La or Lu."], "structure": {"cell": {"a": 19.264, "b": 10.334, "c": 12.682}, "sites": [["Ba", "4c", 0, 0.1169, 0.25], ["Ba", "8d", 0.2269, 0.2105, 0.6082], ["Ho", "8d", 0.0733, 0.372, 0.8874], ["P", "8d", 0.1024, 0.4951, 0.1399], ["P", "8d", 0.131, 0.0638, 0.9513], ["S", "8d", 0.0164, 0.388, 0.0989], ["S", "8d", 0.0322, 0.121, 0.9151], ["S", "8d", 0.0683, 0.3209, 0.6702], ["S", "8d", 0.147, 0.0705, 0.1119], ["S", "8d", 0.1499, 0.1139, 0.3937], ["S", "8d", 0.1516, 0.4341, 0.2695], ["S", "8d", 0.1668, 0.4952, 0.514], ["S", "8d", 0.1912, 0.2095, 0.8857]], "relaxed_in": "r²SCAN", "starting_structure": "a measured one from the Crystallography Open Database", "before_relaxation": {"space_group": "Pbcn", "cell": {"a": 19.088, "b": 10.248, "c": 12.565}, "sites": [["Ba", "4c", 0, 0.1194, 0.25], ["Ba", "8d", 0.2275, 0.2105, 0.6114], ["Ho", "8d", 0.0733, 0.372, 0.8869], ["P", "8d", 0.1023, 0.4949, 0.1396], ["P", "8d", 0.131, 0.0621, 0.9515], ["S", "8d", 0.0157, 0.3869, 0.0988], ["S", "8d", 0.0315, 0.1194, 0.9145], ["S", "8d", 0.0691, 0.3194, 0.6691], ["S", "8d", 0.1469, 0.0697, 0.113], ["S", "8d", 0.1502, 0.1173, 0.3942], ["S", "8d", 0.1522, 0.4328, 0.2698], ["S", "8d", 0.1677, 0.494, 0.5137], ["S", "8d", 0.1921, 0.2078, 0.8853]]}}, "values": {"volume_Å3_per_atom": 25.25, "density_g_per_cm3": 3.63, "band_gap_eV": 2.76, "least_direct_gap_eV": 2.77, "magnetic_order_without_4f_moments": "none"}, "measured": ["The calculation began from the structure of COD 4000673 (Klawitter et al., Chemistry of Materials, 2005, doi:10.1021/cm051860n)."], "notes_on_the_results": {"notes": ["Relaxed Ba₃Ho₂P₄S₁₆: space group Pbcn, 100 atoms in the primitive cell, 25.25 Å³ per atom, 3.63 g/cm³", "Neighbours: Ba1 has 8 S at 3.29 to 3.42 Å [distorted BaS₈ cube]. Ba2 has 9 S at 3.25 to 3.58 Å. Ho has 8 S at 2.73 to 3.03 Å. P1 and P2 have 4 S at 2.00 to 2.08 Å. S1 and S3 have 1 P at 2.05 to 2.06 Å, 2 Ho at 2.81 to 3.03 Å and 1 Ba at 3.35 to 3.41 Å. S2 and S6 have 1 P at 2.00 to 2.05 Å, 1 Ho at 2.73 to 2.92 Å and 1 Ba at 3.29 to 3.45 Å. S4 has 1 P at 2.06 Å and 3 Ba (1 at 3.29, 1 at 3.32 and 1 at 3.36 Å). S5 has 1 P at 2.01 Å and 2 Ba at 3.26 and 3.42 Å. S7 and S8 have 1 P at 2.03 to 2.08 Å, 1 Ho at 2.78 to 2.82 Å and 2 Ba at 3.25 to 3.58 Å. The shortest Ba–P distance is 3.90 Å.", "Formation energy: −1.380 eV per atom, from bcc Ba (space group Im-3m), hcp Ho (space group P6_3/mmc; taken without spin, though weak 5d moments would lower it by about 20 meV per atom), black P (space group Cmce; measured enthalpies usually start from red P or else from white P, which lies higher) and orthorhombic S₈ (space group Fddd).", "Magnetism: no moments survive from a start with parallel spins. Ho's 4f moment is left out, since its 4f electrons are held in the core.", "Band gap (r²SCAN): 2.76 eV, indirect, from Γ to a point near k = (0.02, 0.26, 0.26). At their nearest, the two edges' k-points lie 0.21 Å⁻¹ apart. The least direct gap is 2.77 eV, at a point near k = (0, 0, 0.17). Here k is in the reciprocal axes of the conventional cell."]}, "run_times": {"this_calculation": ["The learned potential PET-OMat, first guess at the structure, which DFT may not use (100 atoms): 23 s on 4 vCPUs (AMD EPYC).", "VASP, r²SCAN single point, 2 runs (100 atoms): 40 min (4 k-points, spin-polarised, light settings) and 99 min (12 k-points) on 16 vCPUs (AMD EPYC).", "The learned potential PET-OMat, finite-difference Hessian to precondition DFT's relaxation (100 atoms): 23 s on 4 vCPUs (AMD EPYC).", "VASP, r²SCAN relaxation (100 atoms, 4 k-points, 4 steps): 82 min on 32 vCPUs (Intel Xeon).", "VASP, r²SCAN single point with band energies, unfinished (100 atoms, 4 k-points): 6.0 h on 16 vCPUs (AMD EPYC).", "VASP, r²SCAN single point with band energies (100 atoms, 12 k-points, bands at 73 k-points): 4.6 h on 32 vCPUs (AMD EPYC).", "Together these used 323 vCPU-hours."]}}